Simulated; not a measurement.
{"formula": "C17H14BrNO4", "space_group": "P-1", "property": "relaxed structure and formation energy", "method": {"name": "r²SCAN+rVV10", "program": "dft", "known_error": "On molecular and organic crystals with hydrogen in our tests, none with a Hubbard U, it put 14 formation energies 0.1 eV per atom below their measured enthalpies, and made volumes 5% too small, on average. Its competing phases and elements may have used any of our builds. Put on one zero, their energies agreed within 0.13 meV per atom in nine of ten, but about one magnetic run in fifty ended in another state."}, "notes": ["The hull is built from a list of measured and predicted phases of these elements, in the same method. Most of those were relaxed by a learned potential and then loosely by DFT, which in a few left the potential's cell as it was.", "The formation energy leaves out zero-point energy, which matters with so much hydrogen, and in our tests those of compounds rich in N–H bonds lay 0.06 to 0.19 eV per atom below their measured enthalpies.", "The cohesive energy is relative to free atoms, and not to free molecules.", "An organic compound can lie far above the hull and still keep, since its bonds change only over high barriers.", "The groups are judged by their atoms' distances, and leave out bonds to metals.", "A label such as C1 counts that element's sites, in the structure's order.", "The formation energy is relative to graphite, H₂ molecules, O₂ molecules, N₂ molecules and solid Br₂.", "Our list of phases has no other structure of this formula, so none was compared.", "In a crystal of molecules, the gap in r²SCAN+rVV10 was typically 35 to 45% narrower than by G₀W₀ in our tests."], "structure": {"cell": {"a": 8.598, "b": 8.959, "c": 10.292, "alpha": 91.28, "beta": 95.74, "gamma": 114.53}, "sites": [["C", "2i", 0.0233, 0.4851, 0.2258], ["C", "2i", 0.04, 0.5803, 0.3388], ["C", "2i", 0.0541, 0.9318, 0.8524], ["C", "2i", 0.1012, 0.0481, 0.7606], ["C", "2i", 0.1658, 0.5282, 0.1573], ["C", "2i", 0.1704, 0.9479, 0.9613], ["C", "2i", 0.197, 0.7142, 0.3811], ["C", "2i", 0.2734, 0.343, 0.4523], ["C", "2i", 0.2637, 0.1802, 0.7765], ["C", "2i", 0.3059, 0.3042, 0.6776], ["C", "2i", 0.3256, 0.6623, 0.2013], ["C", "2i", 0.3315, 0.0823, 0.9808], ["C", "2i", 0.3437, 0.5575, 0.0056], ["C", "2i", 0.3413, 0.7571, 0.3163], ["C", "2i", 0.3831, 0.1986, 0.8874], ["C", "2i", 0.4383, 0.6777, 0.1035], ["C", "2i", 0.4152, 0.1636, 0.2046], ["H", "2i", 0.0119, 0.0383, 0.6752], ["H", "2i", 0.0682, 0.449, 0.6059], ["H", "2i", 0.0712, 0.1715, 0.1585], ["H", "2i", 0.0981, 0.6179, 0.8082], ["H", "2i", 0.0871, 0.3715, 0.9837], ["H", "2i", 0.1765, 0.2775, 0.3704], ["H", "2i", 0.2306, 0.8452, 0.1061], ["H", "2i", 0.2669, 0.4585, 0.4788], ["H", "2i", 0.2965, 0.0823, 0.2427], ["H", "2i", 0.4023, 0.3688, 0.4282], ["H", "2i", 0.3796, 0.5273, 0.9143], ["H", "2i", 0.4105, 0.2807, 0.1839], ["H", "2i", 0.4604, 0.8619, 0.3519], ["H", "2i", 0.4747, 0.8145, 0.7232], ["O", "2i", 0.1279, 0.8301, 0.048], ["O", "2i", 0.2337, 0.2351, 0.5573], ["O", "2i", 0.3927, 0.4512, 0.7004], ["O", "2i", 0.4408, 0.0872, 0.089], ["N", "2i", 0.1827, 0.4662, 0.0393], ["Br", "2i", 0.209, 0.8453, 0.5334]], "relaxed_in": "r²SCAN+rVV10", "before_relaxation": {"source": "a measured one from the Crystallography Open Database", "space_group": "P-1", "cell": {"a": 9.018, "b": 9.414, "c": 10.364, "alpha": 90.71, "beta": 96.92, "gamma": 117.19}, "sites": [["C", "2i", 0.0257, 0.4855, 0.2221], ["C", "2i", 0.0444, 0.5818, 0.3302], ["C", "2i", 0.0633, 0.9397, 0.8517], ["C", "2i", 0.1087, 0.0529, 0.7606], ["C", "2i", 0.1649, 0.5265, 0.1564], ["C", "2i", 0.1793, 0.9558, 0.9584], ["C", "2i", 0.2, 0.7164, 0.3724], ["C", "2i", 0.2643, 0.3402, 0.4527], ["C", "2i", 0.27, 0.1829, 0.7758], ["C", "2i", 0.3105, 0.3046, 0.6773], ["C", "2i", 0.3224, 0.6618, 0.1992], ["C", "2i", 0.3398, 0.0874, 0.9771], ["C", "2i", 0.3401, 0.5485, 0.0126], ["C", "2i", 0.3398, 0.7578, 0.3101], ["C", "2i", 0.3894, 0.2018, 0.885], ["C", "2i", 0.4325, 0.6726, 0.1055], ["C", "2i", 0.4374, 0.1706, 0.1998], ["H", "2i", 0.0309, 0.0409, 0.6836], ["H", "2i", 0.0471, 0.4428, 0.6268], ["H", "2i", 0.0482, 0.149, 0.1569], ["H", "2i", 0.0805, 0.6077, 0.8064], ["H", "2i", 0.1006, 0.3822, 0.9982], ["H", "2i", 0.1783, 0.2807, 0.3841], ["H", "2i", 0.2162, 0.8499, 0.0924], ["H", "2i", 0.2621, 0.4389, 0.4798], ["H", "2i", 0.3224, 0.0928, 0.2321], ["H", "2i", 0.3694, 0.3665, 0.4301], ["H", "2i", 0.37, 0.5135, 0.939], ["H", "2i", 0.4308, 0.2714, 0.1815], ["H", "2i", 0.4417, 0.848, 0.3423], ["H", "2i", 0.4767, 0.8174, 0.7355], ["O", "2i", 0.1348, 0.8395, 0.0448], ["O", "2i", 0.2385, 0.2353, 0.5572], ["O", "2i", 0.393, 0.4465, 0.7005], ["O", "2i", 0.4498, 0.0931, 0.0837], ["N", "2i", 0.1809, 0.4592, 0.0442], ["Br", "2i", 0.215, 0.8493, 0.5186]]}}, "values": {"formation_energy_eV_per_atom": -0.199, "energy_above_hull_meV_per_atom": 262, "cohesive_energy_eV_per_atom": 5.1, "band_gap_eV": 3.19, "gap_is_direct": false, "least_direct_gap_eV": 3.22, "density_g_per_cm3": 1.75, "volume_Å3_per_atom": 9.67, "magnetic_order": "none", "covalent_groups_of_non_metals_per_formula_unit": {"C17H14BrNO4": 1}, "dimensions_of_bonding": 0, "is_polar": false, "nearest_neighbours_Å": {"H–O": 0.97, "H–N": 1.01, "C–H": 1.08, "C–O": 1.22, "C–N": 1.37, "C–C": 1.38, "C–Br": 1.91}, "neighbours": {"C1, C2, C3, C4 and C14": "1 H at 1.08 Å and 2 C at 1.38 to 1.40 Å (C–C–C 117 to 121°)", "C5": "1 N at 1.37 Å and 2 C at 1.39 and 1.42 Å", "C6 and C12": "1 O at 1.35 to 1.37 Å and 2 C at 1.39 to 1.40 Å", "C7": "2 C at 1.38 and 1.40 Å (123° apart) and 1 Br at 1.91 Å", "C8 and C17": "3 H at 1.09 to 1.10 Å and 1 O at 1.44 Å", "C9, C11, C15 and C16": "3 C at 1.38 to 1.48 Å", "C10": "2 O at 1.22 and 1.34 Å (123° apart) and 1 C at 1.48 Å", "C13": "1 H at 1.08 Å, 1 N at 1.37 Å and 1 C at 1.38 Å (N–C–C 110°)", "H1, H2, H3, H4, H6, H8, H9, H10, H11, H12, H13 and H14": "1 C at 1.08 to 1.10 Å", "H5": "1 N at 1.01 Å, facing 1 O at 1.97 Å (N–H···O 155°)", "H7": "1 O at 0.97 Å, facing 1 O at 2.20 Å (O–H···O 111°)", "O1": "1 H at 0.97 Å and 1 C at 1.35 Å", "O2 and O4": "2 C at 1.34 to 1.44 Å (113 to 116° apart)", "O3": "1 C at 1.22 Å", "N": "1 H at 1.01 Å and 2 C at 1.37 Å (C–N–C 110°)", "Br": "1 C at 1.91 Å"}, "lowest_mixture_of_other_formulas": [{"formula": "C", "share_of_atoms": 0.446}, {"formula": "H2O", "space_group": "R-3", "share_of_atoms": 0.324, "formation_energy_eV_per_atom": -1.067, "structure_is_from": "the Materials Project"}, {"formula": "NH4Br", "space_group": "P-43m", "share_of_atoms": 0.162, "formation_energy_eV_per_atom": -0.6, "structure_is_from": "the Materials Project"}, {"formula": "CH4", "space_group": "I-43m", "share_of_atoms": 0.068, "formation_energy_eV_per_atom": -0.258, "structure_is_from": "the Materials Project"}], "energy_above_that_mixture_meV_per_atom": 262}, "measured": ["Measured at 295 K: a = 9.018 Å, b = 9.414 Å, c = 10.364 Å, α = 90.71°, β = 96.92° and γ = 117.19° (Hsieh et al., Chemical Communications, 1999; COD 7110611). The relaxed volume is 7.6% smaller. In the measured cell, the relaxed fractional coordinates put every atom but H within 0.20 Å of its measured place, and every H within 0.30 Å. A measured place of H is often rough, above all where it was found with X-rays, which hardly see H and put it too near the atom that it is bonded to."], "notes_on_the_results": {"notes": ["DFT reaches this structure both by itself and after a learned potential has taken the relaxation's first steps. No distortion of lower symmetry was looked for, except any that an order of spins or orbitals brings, so the crystal may be unstable against one.", "Its volume ends 8% smaller than in the measured structure from which it began. The calculation leaves out thermal and zero-point expansion.", "The strongest bonds, judged by their lengths, form separate C₁₇H₁₄O₄NBr groups, and the shortest contact between those is H–O at 1.97 Å. Between atoms other than H it is O–O at 2.90 Å.", "No moments survive from a start with parallel spins.", "The band gap is indirect, from the zone-boundary point k = (0, 0.5, 0) to a point near k = (0.2, 0.04, 0.08). The least direct gap lies at a point near k = (0.21, −0.22, 0.24). Here k is in the reciprocal axes of the conventional cell."]}, "run_times": {"relaxation_and_ground_state": ["The learned potential PET-MAD, first guess at the structure, which DFT may not use (74 atoms): 2.0 min on 4 vCPUs (AMD EPYC).", "r²SCAN+rVV10 single point, 2 runs (74 atoms, 18 k-points, spin-polarised): 18 to 23 s each on 16 vCPUs.", "r²SCAN+rVV10 relaxation, 5 runs (74 atoms): from 13 s (8 k-points, 5 steps) to 48 s (60 k-points, 2 steps) on 16 vCPUs, summing to 2.6 min.", "r²SCAN+rVV10 single point with band energies, 3 runs (74 atoms, 18 k-points): from 25 s (bands at 15 k-points) to 64 s (bands at 65 k-points) on 16 vCPUs (Intel Xeon), summing to 2.2 min.", "Together these used 96 vCPU-minutes."]}}